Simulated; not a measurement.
{"formula": "PON3F2", "space_group": "P-1", "property": "Bader charges", "method": {"name": "r²SCAN+rVV10, with Bader's analysis of the density", "program": "our DFT code", "known_error": "In our tests on over 100 crystals, our DFT code's and VASP's mean charges of an element differed by 0.01 e in the median, and by about 0.3 e at most, in perchlorates, where our DFT code's match a calculation with all the electrons."}, "notes": ["Sites are numbered by element in the order of the structure's list, and are given only where an element's atoms differ by 0.05 e or more.", "A Bader charge is not an oxidation state: in a salt it's usually smaller, and in an alloy it also counts how the atoms share the space.", "Our own script averages the atoms' charges, and gives any maximum of the density on a bond between two like atoms of a non-metal or metalloid to those atoms.", "The remaining notes are on the crystal's structure and ground state.", "In a crystal of molecules, the gap in r²SCAN+rVV10 was typically 35 to 45% narrower than by G₀W₀ in our tests."], "structure": {"cell": {"a": 5.431, "b": 5.567, "c": 12.426, "alpha": 97.84, "beta": 91.48, "gamma": 90.07}, "sites": [["P", "2i", 0.1707, 0.2269, 0.4229], ["P", "2i", 0.2429, 0.8845, 0.9008], ["O", "2i", 0.0936, 0.7685, 0.5605], ["O", "2i", 0.2495, 0.1168, 0.9704], ["N", "2i", 0.2395, 0.3084, 0.7099], ["N", "2i", 0.2469, 0.6332, 0.9567], ["N", "2i", 0.2546, 0.6469, 0.0567], ["N", "2i", 0.2616, 0.6363, 0.1461], ["N", "2i", 0.2852, 0.2841, 0.6215], ["N", "2i", 0.3622, 0.2587, 0.5286], ["F", "2i", 0.0202, 0.846, 0.8214], ["F", "2i", 0.2651, -0.0037, 0.3545], ["F", "2i", 0.2654, 0.4165, 0.355], ["F", "2i", 0.4497, 0.8441, 0.8184]], "relaxed_in": "r²SCAN+rVV10", "starting_structure": "a measured one from the Crystallography Open Database"}, "values": {"mean_charges_e": {"P": 3.84, "O": -1.5, "N": -0.23, "F": -0.82}, "charges_of_unlike_sites_e": {"N1": 0.19, "N2": -0.78, "N3": -0.14, "N4": 0.22, "N5": -0.13, "N6": -0.76}, "mean_basin_volumes_Å3": {"P": 3.0, "O": 18.4, "N": 13.6, "F": 15.4}}, "ground_state": {"method": "r²SCAN+rVV10", "program": "our DFT code", "energy_above_hull_meV_per_atom": 321, "magnetic_order": "none"}, "notes_on_the_results": {"notes": ["The remaining notes are on the crystal's structure and ground state.", "Its volume ends 8% smaller than in the measured structure from which it began. The calculation leaves out thermal and zero-point expansion."]}, "run_times": {"this_property": ["Our DFT code, r²SCAN+rVV10 single point with Bader charges (28 atoms, 120 k-points): 62 s on 16 vCPUs (Intel Xeon)."]}}